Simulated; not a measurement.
{"material": "amorphous SiO₂/largely crystalline HfO₂ with an oxide layer of 75% U and 25% Yb", "family": "dipole layers between amorphous silica and largely crystalline hafnia", "design": {"dopant": "U", "codopant": "Yb", "share": 25}, "added_cations_1e14_per_cm2": {"U": 5.44, "Yb": 1.81}, "method": "Learned potentials made this structure. NEP89 quenched the two films, and PET-MAD relaxed them, and then, with every mass set to 25 u, melted the middle of the stack at 5000 K, held it at 3200 K for 4.5 ps, cooled it to 1400 K in 9 ps and then to 100 K, and relaxed it. r²SCAN in VASP at 420 eV (PAW, Γ point, dipole correction) then relaxed it for up to 12 steps, towards 0.12 eV/Å. Atoms tagged 0 stayed where the potentials put them, and those tagged 2 moved as one body. A threshold shift is the vacuum step of a blank, which is the same stack with a layer of HfO₂, less this stack's. The learned potential is poor for open 4f shells, so it melted Lu in place of Yb, and only the DFT relaxation tells the two apart. There Yb is trivalent, with its 4f electrons held in the core, so their levels are left out of the gap. Our DFT code has no PAW file of Eu, Gd or Yb with 4f in the core, so VASP calculated these cells. The undoped ones are our DFT code's.", "check_against_measurements": "This method missed its check: for six elements, differences between mean shifts were 0.32 V off, where 0.25 was allowed and predicting no change gives 0.44. That supports a large change's direction, and not its size. The other quantities are unchecked. No measured shift was compared for U. No measured shift was compared for Yb.", "limits": "There is no silicon channel, gate metal or fixed charge, and the layer was put at the interface by hand. The potentials have no explicit long-range electrostatics. PET-MAD's energies favour large dipoles more than r²SCAN's do, so it probably exaggerates differences between layers. The slab's free faces can set its gap. The melt's height is fixed by an assumed volume for each oxide, which the added thickness mostly repeats.", "note": "This is one small glass. Its step scatters from glass to glass by 0.6 to 1.2 V, depending on the layer, so only the mean of many is a prediction. A state's shares are of its weight inside VASP's PAW spheres, and another division would give other shares.", "zero_of_the_shifts": "The blank only adds HfO₂ to HfO₂, which should shift nothing, yet its vacuum step lies 0.26 ± 0.05 V from that of the stack with no layer, for an unknown cause. So the zero of these shifts is unsure by about that much, and those from the blank were mostly more negative than the measured ones. This layer's mean shift is negative from the blank and positive from the stack with no layer, so the calculation doesn't show which way it moves a threshold.", "threshold_shift_of_all_cells_V": {"mean": -0.079, "standard_error": 0.065, "cells": 127, "mean_from_the_stack_with_no_layer": 0.186}, "r2SCAN": {"vacuum_step_hafnia_less_silica_eV": -1.603, "slab_gap_eV": 2.009, "highest_filled_state_shares": {"O": 0.81, "Si": 0.0, "Hf": 0.04, "Yb": 0.03, "U": 0.13}, "lowest_empty_state_shares": {"O": 0.02, "Si": 0.0, "Hf": 0.0, "Yb": 0.0, "U": 0.98}, "threshold_shift_V": 0.308, "largest_force_left_eV_per_angstrom": 0.14, "dopants": {"U": {"effective_coordination_number": 4.94, "oxygen_bond_angstrom": 2.042, "share_of_its_oxygens_on_Si": 0.31, "share_of_its_oxygens_on_Hf": 0.38}, "Yb": {"effective_coordination_number": 5.45, "oxygen_bond_angstrom": 2.173, "share_of_its_oxygens_on_Si": 0.17, "share_of_its_oxygens_on_Hf": 0.58}}, "Si_O_Si_bridges": 41, "oxygens_on_one_Si": 15, "O_O_bonds": 0}, "structure_from_the_learned_potentials": {"cell_angstrom": [10.5, 10.5, 30.0], "elements": "O O Si O O O O Si O O O Si O O O Si O Si Si O O O O O O O Si O Si Si O O O Si O O Si O Si O Si O O O O Si O O Si O Si O O O O Si O O Si O O Si Si O O Si Si O Si Si O O O O Hf O O O O O O O O O Hf Hf O Hf Hf O O Hf O Hf O O O Hf O Hf Hf O O O O O O Hf Hf O O O Hf Hf O O Hf O Hf O O Hf O O O Hf O O O O Hf Hf O Hf O O O Hf O O O O Hf Hf O O O O O O O Yb O O O U O O O O O U U O O O Yb O O U U O U", "tags": "10001001100001100100101100100110101011111001100111110011100001001111001122121112221222121112211211212121222122111212121122221221111222112111212111111111111111111111111111111", "positions_angstrom": [[4.439, 8.348, 10.317], [10.329, 9.98, 5.461], [3.38, 1.358, 6.164], [6.757, 5.049, 8.358], [0.869, 9.296, 9.866], [6.169, 8.656, 5.66], [4.841, 9.188, 7.843], [3.304, 8.37, 13.081], [8.867, 6.356, 12.623], [3.032, 5.545, 5.236], [8.821, 7.913, 5.537], [7.364, 7.682, 6.204], [7.902, 3.769, 6.389], [8.325, 7.289, 10.17], [2.699, 2.124, 10.279], [0.332, 0.782, 6.279], [10.494, 8.426, 7.569], [3.975, 2.062, 9.246], [10.331, 9.633, 8.658], [9.469, 2.91, 8.385], [9.148, 4.846, 10.411], [4.723, 3.605, 8.985], [9.851, 5.19, 17.203], [6.599, 9.341, 9.819], [10.488, 4.592, 6.681], [1.016, 7.548, 5.27], [10.08, 3.775, 9.635], [3.54, 8.05, 5.898], [9.413, 3.357, 6.824], [5.062, 7.149, 11.28], [2.239, 3.409, 17.218], [0.295, 0.471, 7.882], [0.098, 2.64, 10.608], [10.304, 8.426, 5.939], [6.42, 7.407, 12.196], [1.853, 0.997, 5.843], [0.711, 8.449, 11.253], [5.341, 5.798, 10.426], [4.539, 0.588, 13.642], [6.522, 3.944, 13.216], [1.46, 2.204, 11.358], [9.912, 2.078, 5.957], [6.963, 6.157, 5.9], [6.537, 3.368, 10.703], [0.867, 4.642, 9.143], [3.625, 4.202, 6.002], [1.872, 6.428, 7.401], [1.958, 8.66, 12.228], [7.805, 8.48, 9.239], [4.749, 0.657, 9.738], [5.908, 4.47, 9.671], [0.729, 0.847, 12.062], [3.558, 1.579, 7.771], [3.666, 2.724, 5.312], [5.439, 1.602, 12.692], [5.063, 9.576, 9.418], [4.356, 9.627, 12.927], [4.324, 0.111, 5.697], [2.386, 6.914, 5.917], [5.187, 4.408, 6.369], [7.48, 7.823, 7.803], [9.301, 6.334, 11.053], [4.714, 9.126, 6.242], [2.556, 3.998, 7.225], [9.873, 8.997, 11.989], [8.461, 6.432, 20.918], [6.622, 2.706, 12.228], [1.054, 10.125, 19.148], [6.7, 4.818, 6.746], [1.29, 4.928, 7.637], [0.332, 6.892, 10.928], [8.85, 9.719, 9.188], [6.34, 5.846, 24.7], [1.09, 8.6, 22.94], [8.009, 6.079, 17.187], [1.081, 5.873, 22.748], [5.136, 0.472, 15.179], [4.584, 1.965, 18.653], [7.823, 9.931, 13.276], [4.594, 8.602, 22.928], [4.592, 0.627, 22.743], [6.34, 0.596, 24.696], [9.57, 5.082, 20.831], [2.837, 5.848, 24.694], [9.842, 9.72, 23.237], [8.088, 1.883, 24.332], [3.095, 1.966, 20.681], [8.088, 7.132, 24.33], [0.983, 6.063, 20.616], [8.514, 2.57, 20.297], [4.408, 5.718, 15.791], [4.59, 1.885, 24.326], [4.588, 3.351, 22.937], [4.608, 0.544, 20.461], [6.274, 4.47, 21.108], [9.839, 8.285, 24.764], [6.847, 6.915, 20.893], [6.458, 8.31, 19.391], [6.337, 8.288, 24.752], [2.786, 3.357, 19.191], [4.589, 7.137, 24.321], [1.399, 0.004, 16.504], [6.337, 3.037, 24.761], [6.277, 9.77, 21.111], [1.085, 3.348, 22.937], [9.837, 5.843, 24.7], [8.095, 8.597, 22.939], [1.298, 5.189, 16.879], [9.835, 4.467, 23.23], [9.836, 3.035, 24.757], [6.109, 1.81, 20.91], [9.856, 10.29, 21.068], [6.302, 3.26, 19.447], [2.836, 4.468, 23.23], [2.249, 6.968, 17.039], [2.843, 8.287, 24.751], [9.89, 8.757, 19.591], [9.843, 0.595, 24.709], [1.706, 8.886, 17.69], [1.107, 4.501, 15.036], [2.837, 3.036, 24.757], [2.842, 9.72, 23.226], [8.095, 0.621, 22.752], [4.591, 5.872, 22.744], [9.975, 9.772, 14.703], [1.088, 1.884, 24.329], [2.844, 0.596, 24.694], [6.257, 2.632, 16.42], [7.112, 5.553, 15.485], [2.81, 5.021, 21.034], [1.336, 0.808, 20.695], [6.34, 4.469, 23.231], [8.086, 3.344, 22.937], [1.086, 7.134, 24.328], [5.382, 10.002, 18.734], [3.642, 3.408, 14.734], [8.087, 5.872, 22.748], [7.89, 0.745, 20.584], [8.548, 7.002, 19.204], [8.11, 9.647, 19.248], [1.085, 0.625, 22.748], [4.607, 7.482, 19.676], [6.346, 9.72, 23.226], [4.788, 5.827, 20.656], [6.367, 7.372, 17.573], [2.984, 1.046, 13.888], [8.665, 7.461, 15.46], [10.207, 8.725, 17.503], [3.929, 7.006, 12.419], [7.137, 1.488, 18.585], [9.73, 7.475, 21.269], [5.675, 4.08, 15.049], [3.752, 9.128, 17.048], [2.913, 9.983, 21.118], [7.561, 4.467, 18.359], [1.91, 2.674, 14.65], [9.781, 1.717, 17.572], [0.901, 2.491, 19.729], [3.069, 8.064, 14.635], [8.08, 1.936, 12.294], [1.237, 4.898, 19.007], [7.551, 7.34, 13.926], [9.369, 0.342, 12.788], [4.579, 4.488, 19.146], [7.794, 0.154, 16.279], [5.971, 8.055, 14.861], [9.68, 3.558, 18.9], [0.068, 1.814, 14.636], [1.22, 7.635, 19.5], [5.948, 0.851, 17.112], [4.347, 7.502, 16.272], [1.826, 3.182, 12.549], [9.873, 0.269, 16.34]]}, "structure_after_r2SCAN": {"cell_angstrom": [10.5, 10.5, 30.0], "elements": "O O Si O O O O Si O O O Si O O O Si O Si Si O O O O O O O Si O Si Si O O O Si O O Si O Si O Si O O O O Si O O Si O Si O O O O Si O O Si O O Si Si O O Si Si O Si Si O O O O Hf O O O O O O O O O Hf Hf O Hf Hf O O Hf O Hf O O O Hf O Hf Hf O O O O O O Hf Hf O O O Hf Hf O O Hf O Hf O O Hf O O O Hf O O O O Hf Hf O Hf O O O Hf O O O O Hf Hf O O O O O O O Yb O O O U O O O O O U U O O O Yb O O U U O U", "tags": "10001001100001100100101100100110101011111001100111110011100001001111001122121112221222121112211211212121222122111212121122221221111222112111212111111111111111111111111111111", "positions_angstrom": [[4.37, 8.445, 10.309], [10.329, 9.98, 5.461], [3.38, 1.358, 6.164], [6.757, 5.049, 8.358], [0.853, 9.324, 9.876], [6.169, 8.656, 5.66], [4.841, 9.188, 7.843], [3.377, 8.661, 13.024], [8.841, 6.498, 12.62], [3.032, 5.545, 5.236], [8.821, 7.913, 5.537], [7.364, 7.682, 6.204], [7.902, 3.769, 6.389], [8.402, 7.277, 10.125], [2.77, 2.152, 10.273], [0.332, 0.782, 6.279], [10.494, 8.426, 7.569], [4.016, 2.077, 9.224], [10.331, 9.633, 8.658], [9.469, 2.91, 8.385], [9.227, 4.837, 10.498], [4.723, 3.605, 8.985], [10.096, 6.096, 16.877], [6.592, 9.286, 9.818], [10.488, 4.592, 6.681], [1.016, 7.548, 5.27], [10.089, 3.756, 9.651], [3.54, 8.05, 5.898], [9.413, 3.357, 6.824], [5.067, 7.276, 11.243], [2.438, 4.252, 16.944], [0.295, 0.471, 7.882], [0.12, 2.573, 10.581], [10.304, 8.426, 5.939], [6.475, 7.639, 12.042], [1.853, 0.997, 5.843], [0.718, 8.517, 11.283], [5.292, 5.886, 10.418], [4.602, 0.979, 13.503], [6.703, 4.111, 13.156], [1.543, 2.297, 11.322], [9.912, 2.078, 5.957], [6.963, 6.157, 5.9], [6.628, 3.533, 10.632], [0.873, 4.622, 9.145], [3.625, 4.202, 6.002], [1.872, 6.428, 7.401], [1.998, 8.752, 12.199], [7.822, 8.468, 9.23], [4.838, 0.704, 9.693], [5.869, 4.555, 9.643], [0.98, 0.94, 12.1], [3.558, 1.579, 7.771], [3.666, 2.724, 5.312], [5.52, 1.837, 12.458], [5.076, 9.614, 9.393], [4.294, 10.012, 12.828], [4.324, 0.111, 5.697], [2.386, 6.914, 5.917], [5.187, 4.408, 6.369], [7.48, 7.823, 7.803], [9.341, 6.355, 11.079], [4.714, 9.126, 6.242], [2.556, 3.998, 7.225], [9.893, 9.127, 12.028], [8.66, 7.354, 20.633], [6.734, 2.902, 12.136], [1.197, 11.047, 18.835], [6.7, 4.818, 6.746], [1.29, 4.928, 7.637], [0.361, 6.951, 11.0], [8.842, 9.728, 9.174], [6.547, 6.832, 24.354], [1.297, 9.586, 22.594], [8.266, 6.968, 16.889], [1.288, 6.858, 22.402], [5.358, 0.97, 14.979], [4.728, 2.784, 18.394], [7.896, 10.195, 13.183], [4.801, 9.588, 22.582], [4.799, 1.613, 22.397], [6.547, 1.582, 24.35], [9.786, 6.009, 20.538], [3.044, 6.833, 24.348], [10.05, 10.706, 22.891], [8.295, 2.869, 23.987], [3.274, 2.907, 20.397], [8.296, 8.118, 23.984], [1.186, 6.98, 20.292], [8.653, 3.506, 19.916], [4.54, 6.358, 15.947], [4.797, 2.871, 23.98], [4.796, 4.336, 22.591], [4.796, 1.501, 20.162], [6.5, 5.434, 20.759], [10.047, 9.271, 24.419], [7.043, 7.865, 20.58], [6.714, 9.213, 19.08], [6.545, 9.273, 24.406], [2.974, 4.267, 18.916], [4.796, 8.123, 23.975], [1.552, 0.901, 16.269], [6.544, 4.023, 24.415], [6.49, 10.721, 20.767], [1.293, 4.334, 22.591], [10.044, 6.829, 24.354], [8.303, 9.583, 22.594], [1.544, 6.025, 16.553], [10.042, 5.453, 22.884], [10.043, 4.021, 24.412], [6.316, 2.748, 20.574], [10.051, 11.238, 20.753], [6.524, 4.181, 19.13], [3.043, 5.454, 22.884], [2.447, 7.792, 16.943], [3.05, 9.272, 24.405], [10.095, 9.682, 19.323], [10.05, 1.58, 24.363], [1.906, 9.729, 17.456], [1.341, 5.234, 14.744], [3.044, 4.022, 24.411], [3.05, 10.705, 22.88], [8.302, 1.607, 22.406], [4.798, 6.858, 22.398], [10.155, 10.448, 14.507], [1.295, 2.869, 23.983], [3.051, 1.581, 24.348], [6.154, 3.479, 16.184], [7.32, 6.307, 15.188], [3.017, 5.972, 20.701], [1.526, 1.741, 20.37], [6.547, 5.454, 22.885], [8.293, 4.329, 22.591], [1.294, 8.12, 23.983], [5.592, 10.869, 18.435], [3.79, 4.153, 14.332], [8.294, 6.857, 22.402], [8.086, 1.68, 20.266], [8.77, 7.893, 18.908], [8.334, 10.572, 18.927], [1.292, 1.611, 22.402], [4.861, 8.306, 19.175], [6.553, 10.706, 22.88], [4.992, 6.739, 20.311], [6.695, 8.326, 17.254], [3.143, 1.632, 13.823], [8.8, 8.259, 15.212], [10.412, 9.574, 17.236], [4.052, 7.239, 12.508], [7.304, 2.386, 18.237], [9.93, 8.414, 20.962], [5.75, 4.904, 14.754], [3.895, 9.943, 16.803], [3.113, 10.929, 20.772], [7.765, 5.369, 18.025], [2.076, 3.347, 14.459], [10.006, 2.765, 17.244], [1.086, 3.429, 19.453], [3.158, 8.485, 14.603], [8.183, 2.108, 12.168], [1.443, 5.812, 18.688], [7.687, 7.919, 13.686], [9.519, 0.605, 12.69], [4.78, 5.344, 18.861], [8.049, 1.119, 16.003], [5.951, 8.519, 14.618], [9.903, 4.493, 18.579], [0.211, 2.504, 14.461], [1.438, 8.59, 19.253], [6.082, 1.662, 16.845], [4.55, 8.221, 16.211], [1.828, 3.485, 12.357], [10.063, 1.145, 16.18]]}, "run_times": ["melt and quench of 2 cells with the learned potential PET-MAD, 64 runs (173 atoms): 2,969 to 5,810 s each on 4 vCPUs (AMD EPYC, Intel Xeon).", "r²SCAN relaxation in VASP, 127 runs (173 atoms): 1,730 to 6,597 s each on 16 vCPUs (AMD EPYC, Intel Xeon).", "HSE06 single point in VASP, 4 runs (173 atoms): 1,782 to 3,195 s each on 16 vCPUs (AMD EPYC, Intel Xeon).", "r²SCAN relaxation in VASP, with no result as it passed its time limit: 24,004 s on 16 vCPUs (Intel Xeon)."]}